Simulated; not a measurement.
{"formula": "SrSO4", "space_group": "Pnma", "property": "the elastic constants, and the bulk, shear and Young's moduli", "method": {"name": "small strains, starting from the crystal as relaxed in r²SCAN+rVV10", "program": "our DFT code", "run_in": "r²SCAN+rVV10", "as_run": ["Our DFT code strained the relaxed crystal, in r²SCAN+rVV10."], "in_general": "The cell is strained slightly along each independent direction, its atoms are relaxed, and the elastic constants are read from the stresses, in the ground state's own method and magnetic order. The moduli are Hill's means for a dense polycrystal at 0 K. They say how a perfect crystal gives at first, and nothing of when it yields or breaks. Our DFT code, VASP or ABINIT gives the forces and stresses, and our own scripts fit the constants to them. Outside our DFT code they also relax the atoms, and they correct VASP's stress for its cutoff."}, "notes": ["Our DFT code strained the relaxed crystal, in r²SCAN+rVV10."], "caution": "Some of these results are doubtful; see the notes after them.", "structure": {"cell": {"a": 8.318, "b": 5.306, "c": 6.843}, "sites": [["Sr", "4c", 0.1833, 0.25, 0.1577], ["S", "4c", 0.0639, 0.25, 0.6849], ["O", "4c", 0.1977, 0.25, 0.543], ["O", "4c", 0.4063, 0.25, 0.9106], ["O", "8d", 0.0786, 0.0231, 0.812]], "relaxed_in": "r²SCAN+rVV10", "starting_structure": "a measured one from the Crystallography Open Database"}, "values": {"bulk_modulus_in_GPa": 73, "shear_modulus_in_GPa": 25, "Young's_modulus_in_GPa": 68}, "notes_on_the_results": {"notes": ["Elastic constants in GPa (atoms relaxed under strains of about 1%, x along a and y in the plane of a and b): C₁₁ = 119, C₁₂ = 55.9, C₁₃ = 51.6, C₂₂ = 108, C₂₃ = 38.0, C₃₃ = 138, C₄₄ = 7.0, C₅₅ = 45.9, C₆₆ = 29.8.", "A polycrystal, by Hill's mean: bulk modulus 72.5 GPa, shear modulus 25.4 GPa, Young's modulus 68.2 GPa, Poisson's ratio 0.34. The crystal is so anisotropic that the mean is only a rough guide, since Reuss's and Voigt's bounds put the shear modulus between 19.6 and 31.2 GPa."]}, "run_times": {"this_calculation": ["Our DFT code, r²SCAN+rVV10 relaxation in a fixed cell for the elastic constants, 7 runs (24 atoms, 72 k-points): from 32 s (2 steps) to 2.8 min (11 steps) on 16 vCPUs, summing to 9.8 min."]}}